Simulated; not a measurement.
{"formula": "CePrN2", "space_group": "R-3m", "property": "Bader charges", "method": {"name": "r²SCAN, with Bader's analysis of the density", "program": "our DFT code", "known_error": "In our tests on ten compounds of lanthanides with 4f in the core, our DFT code's charge on the lanthanide was 0.03 to 0.08 e higher than VASP's, and no other element's differed by more."}, "notes": ["A Bader charge is not an oxidation state: in a salt it's usually smaller, and in an alloy it also counts how the atoms share the space.", "Our own script averages the atoms' charges, and gives any maximum of the density on a bond between two like atoms of a non-metal or metalloid to those atoms.", "Electrons between the atoms, as in an electride, count as an atom's unless the density has a maximum there.", "The remaining notes are on the crystal's structure and ground state.", "Pr is calculated as trivalent, with its 4f electrons held in the core, so their moment and levels are left out. Its PAW file is pslibrary's, regenerated with an added f projector that was set by agreement with VASP.", "r²SCAN leaves the 4f electron of trivalent Ce at the Fermi level, which can make an insulator a metal. A partly filled 4f shell has several states in r²SCAN, and a calculation can end in one that is up to 0.1 eV per atom above the lowest.", "r²SCAN can give a metal moments that are too large, or that the real one lacks, and can choose the wrong order."], "caution": "The crystal's structure or ground state is in some doubt; see the notes after the results.", "values": {"mean_charges_e": {"Ce": 1.84, "Pr": 1.73, "N": -1.79}, "mean_basin_volumes_Å3": {"Ce": 17.8, "Pr": 18.8, "N": 15.5}}, "structure": {"cell": {"a": 3.626, "c": 17.812}, "sites": [["Ce", "3a", 0, 0, 0], ["Pr", "3b", 0, 0, 0.5], ["N", "6c", 0, 0, 0.2552]], "relaxed_in": "r²SCAN", "starting_structure": "a calculated one from the Alexandria database"}, "ground_state": {"method": "r²SCAN", "program": "our DFT code", "energy_above_hull_meV_per_atom": 0, "magnetic_order_without_the_4f_moments_of_Pr": "antiferromagnetic", "kind_of_order_is_decided_in_this_method": false}, "notes_on_the_results": {"notes": ["The remaining notes are on the crystal's structure and ground state.", "Learned potentials relaxed some other structures of this formula and put them higher, and DFT didn't calculate them, so one may still be lower.", "The magnetic order is undecided, since the lowest states are too close to rank with confidence."]}, "run_times": {"this_property": ["Our DFT code, r²SCAN single point with Bader charges (8 atoms, 2,400 k-points, spin-polarised): 82 s on 16 vCPUs (Intel Xeon)."]}}